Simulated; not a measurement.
{"formula": "Ba3Sc2WO9", "space_group": "P-3m1", "property": "effective masses", "method": {"name": "r²SCAN without spin–orbit coupling or phonons, as the bare bands' conductivity masses, averaged over each edge's carriers at 300 K", "program": "The DFT code and BoltzTraP2 26.3.1", "known_error": "In our tests against HSE06 with spin–orbit coupling, r²SCAN's mean masses were 8% off for the electrons of 12 semiconductors and 13% off for the holes of nine, which were mostly too light."}, "notes": ["A carrier's mass is the harmonic mean over directions.", "The distance to the next band is the least at one k-point, among the states within 0.1 eV of the edge.", "Spin–orbit coupling on its heavy atoms can change the masses markedly.", "The remaining notes are on the crystal's structure and ground state.", "The gap in r²SCAN is typically 20 to 30% too narrow, by our tests."], "values": {"electron_mass_mₑ": 1.1, "electron_masses_by_direction_mₑ": {"in the ab plane": 1.0, "along c": 1.3}, "electron_density_of_states_mass_mₑ": 1.8, "effective_density_of_conduction_states_at_300_K_per_cm3": 6e+19, "conduction_bottom_at": "Γ", "distance_to_the_next_conduction_band_eV": 0.06, "hole_mass_mₑ": 2.3, "hole_masses_by_direction_mₑ": {"in the ab plane": 1.8, "along c": 5.4}, "hole_density_of_states_mass_mₑ": 2.9, "effective_density_of_valence_states_at_300_K_per_cm3": 1.2e+20, "valence_top_at": "A", "distance_to_the_next_valence_band_eV": 0.01}, "structure": {"cell": {"a": 5.823, "c": 7.149}, "sites": [["Ba", "1a", 0, 0, 0], ["Ba", "2d", "1/3", "2/3", 0.3243], ["Sc", "2d", "1/3", "2/3", 0.8431], ["W", "1b", 0, 0, 0.5], ["O", "3e", 0.5, 0, 0], ["O", "6i", 0.157, 0.843, 0.6546]], "relaxed_in": "r²SCAN", "starting_structure": "a calculated one, made by putting other elements into a structure from the Materials Project or the Crystallography Open Database and relaxing it with the learned potential PET-OMat"}, "ground_state": {"method": "r²SCAN", "program": "dft", "energy_above_hull_meV_per_atom": 0, "magnetic_order": "none"}, "run_times": {"this_property": ["r²SCAN single point with band energies, 2 runs (15 atoms, 4×4×4 k-mesh): 11 s (bands at 38 k-points) and 13 s (bands at 10 k-points) on 4 vCPUs (AMD EPYC).", "r²SCAN single point with band energies, 4 runs (15 atoms, 4×4×4 k-mesh): from 13 s (bands at 258 k-points) to 18 s (bands at 320 k-points) on 16 vCPUs (AMD EPYC), summing to 59 s.", "BoltzTraP2, band interpolation and Boltzmann transport (15 atoms, 7 bands, 499 irreducible k-points): 16 s on 4 vCPUs (AMD EPYC).", "Together these used 18 vCPU-minutes."]}}